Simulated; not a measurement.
{"formula": "V2AlC", "space_group": "R3m", "property": "surface energy and work function", "of": {"face": "(1 0 -1 1)", "terminations": ["V, with C at 0.97 Å beneath it as cut", "V, with Al at 0.55 Å beneath it as cut"]}, "method": {"name": "r²SCAN on a slab", "program": "dft", "known_error": "In our r²SCAN tests, work functions were 0.2 eV too low on average and up to 0.7 (37 faces of 16 crystals), and five elements' mean surface energies within 21% of measurement; compounds' are untested."}, "notes": ["The surface stress is rough: in our test on one face of a metal, it went from 0.8 to 1.9 N/m with the mesh and the thickness.", "The cut breaks 31.4 V–V (2.80 to 2.88 Å), 15.7 V–Al (2.72 to 2.74 Å), 10.5 Al–Al (2.88 Å) and 10.5 V–C (2.01 Å) bonds per nm², for the two new faces together.", "The slab's two sides differ, so its energy and stress are their means, and any pair of numbers is in the order of the terminations.", "The slab is bare and stoichiometric. A learned potential (PET-OMat) chose its cut and starting positions, from which r²SCAN relaxed it, with its middle held. A reconstruction may have been missed, and no other thickness was tried."], "caution": "The crystal's structure or ground state is in some doubt; see the notes after the results.", "structure": {"cell": {"a": 2.881, "c": 19.746}, "sites": [["V", "3a", 0, 0, 0], ["V", "3a", 0, 0, 0.2194], ["Al", "3a", 0, 0, 0.4424], ["C", "3a", 0, 0, 0.6099]], "relaxed_in": "r²SCAN", "starting_structure": "a calculated one from the Alexandria database", "slab": {"atoms": 24, "thickness_A": 14.9, "surface_cell": {"a": 2.88, "b": 6.79, "gamma": 102.3}}}, "values": {"mean_surface_energy_J_per_m2": 2.94, "work_function_eV": [3.32, 3.89], "mean_tensile_surface_stress_averaged_over_directions_N_per_m": 1.0, "outer_atoms_move_out_from_slab_middle_A": [{"V": -0.21}, {"V": -0.24}]}, "ground_state": {"method": "r²SCAN", "program": "dft", "energy_above_hull_meV_per_atom": 16, "magnetic_order": "none"}, "notes_on_the_results": {"notes": ["The remaining notes are on the crystal's structure and ground state.", "The crystal lies 16 meV per atom above another structure of this formula, one from the Materials Project in space group P6_3/mmc."]}, "run_times": {"this_property": ["The learned potential PET-OMat, first guess at the structure, which DFT may not use (4 atoms): 11 s on 4 vCPUs (AMD EPYC).", "The learned potential PET-OMat, screening and relaxations of candidate slabs, 3 runs (at most 112 atoms): from 28 s (1 face) to 3.0 min (13 faces) on 16 vCPUs (Intel Xeon), summing to 4.2 min.", "r²SCAN relaxation in a fixed cell (8 atoms, 169 k-points, cell with vacuum, 4 steps): 17 s on 4 vCPUs (AMD EPYC).", "r²SCAN relaxation in a fixed cell, 2 runs (24 atoms, 78 k-points, cell with vacuum, 5 steps): 39 to 62 s each on 16 vCPUs (AMD EPYC).", "r²SCAN single point, 4 runs: from 18 s (8 atoms, 361 k-points, cell with vacuum) to 63 s (4 atoms, 4,104 k-points) on 4 vCPUs (AMD EPYC), summing to 2.8 min.", "r²SCAN single point, 2 runs (24 atoms, 152 k-points, cell with vacuum): 54 to 60 s each on 16 vCPUs (AMD EPYC).", "Together these used 2.3 vCPU-hours.", "These runs were for 3 cuts of its faces together."]}}